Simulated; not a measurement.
{"formula": "Au3Zn2", "space_group": "Fdd2", "property": "Bader charges", "method": {"name": "r²SCAN, with Bader's analysis of the density", "program": "our DFT code", "known_error": "In our tests on over 100 crystals, our DFT code's and VASP's mean charges of an element differed by 0.01 e in the median, and by about 0.3 e at most, in perchlorates, where our DFT code's match a calculation with all the electrons."}, "notes": ["Sites are numbered by element in the order of the structure's list, and are given only where an element's atoms differ by 0.05 e or more.", "A Bader charge is not an oxidation state: in a salt it's usually smaller, and in an alloy it also counts how the atoms share the space.", "Our own script averages the atoms' charges, and gives any maximum of the density on a bond between two like atoms of a non-metal or metalloid to those atoms.", "Electrons between the atoms, as in an electride, count as an atom's unless the density has a maximum there.", "The values leave out spin–orbit coupling."], "structure": {"cell": {"a": 9.549, "b": 13.266, "c": 5.095}, "sites": [["Au", "8a", 0, 0, 0], ["Au", "16b", 0.0491, 0.104, 0.4896], ["Zn", "16b", 0.0307, 0.201, 0.9484]], "relaxed_in": "r²SCAN", "starting_structure": "a calculated one from the Alexandria database"}, "values": {"mean_charges_e": {"Au": -0.41, "Zn": 0.62}, "charges_of_unlike_sites_e": {"Au1": -0.44, "Au2": -0.39}, "mean_basin_volumes_Å3": {"Au": 19.1, "Zn": 11.7}}, "ground_state": {"method": "r²SCAN", "program": "our DFT code", "energy_above_hull_meV_per_atom": 5, "magnetic_order": "none"}, "run_times": {"this_property": ["Our DFT code, r²SCAN single point with Bader charges (10 atoms, 648 k-points): 70 s on 4 vCPUs (AMD EPYC)."]}}